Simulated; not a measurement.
{"formula": "La2TiTaN5", "space_group": "Cmc2_1", "property": "relaxed structure and formation energy", "method": {"name": "r²SCAN", "program": "dft", "known_error": "On compounds other than oxides and halides in our tests, it missed measured formation enthalpies by 0.06 eV per atom and volumes by 1.6% on average. Its competing phases and elements may have used any of our builds. Put on one zero, their energies agreed within 0.13 meV per atom in nine of ten, but about one magnetic run in fifty ended in another state."}, "notes": ["The values with spin–orbit coupling rest on a further run, with no atom moved. All the others leave it out.", "The hull is built from a list of measured and predicted phases of these elements, in the same method. Most of those were relaxed by a learned potential and then loosely by DFT, which in a few left the potential's cell as it was.", "In our tests the cohesive energies of 22 transition metals missed by 0.4 eV per atom on average, and a compound carries its elements' errors in proportion.", "A label such as La1 counts that element's sites, in the structure's order.", "Our list of phases has no other structure of this formula, so none was compared."], "caution": "Some of these results are doubtful; see the notes after them.", "values": {"formation_energy_eV_per_atom": -1.585, "energy_above_hull_meV_per_atom": 47, "cohesive_energy_eV_per_atom": 6.52, "band_gap_eV": 0.53, "gap_is_direct": false, "least_direct_gap_eV": 0.85, "density_g_per_cm3": 7.72, "volume_Å3_per_atom": 13.78, "magnetic_order": "none", "formation_energy_with_spin_orbit_eV_per_atom": -1.583, "band_gap_with_spin_orbit_eV": 0.53, "least_direct_gap_with_spin_orbit_eV": 0.85, "dimensions_of_bonding": 3, "is_polar": true, "nearest_neighbours_Å": {"Ti–N": 1.87, "Ta–N": 1.96, "La–N": 2.41}, "neighbours": {"La1": "8 N (6 at 2.41 to 2.67 and 2 at 3.08 Å), 3 La (2 at 3.36 and 1 at 3.55 Å), 2 Ta at 3.47 Å and 4 Ti (2 at 3.51 and 2 at 3.55 Å)", "La2": "8 N at 2.51 to 3.01 Å, 3 Ta (1 at 3.26 and 2 at 3.46 Å), 3 La (2 at 3.36 and 1 at 3.55 Å) and 2 Ti at 3.41 Å", "Ti": "5 N (4 at 1.87 to 2.12 and 1 at 2.43 Å), 2 Ta at 3.06 Å, 2 Ti at 3.36 Å and 6 La (2 at 3.41, 2 at 3.51 and 2 at 3.55 Å) [distorted TiN₅ trigonal bipyramid]", "Ta": "6 N at 1.96 to 2.25 Å, 2 Ti at 3.06 Å, 5 La (1 at 3.26, 2 at 3.46 and 2 at 3.47 Å) and 2 Ta at 3.36 Å [TaN₆ octahedron, uneven bonds, angles 78 to 104°]", "N1": "2 Ti at 1.93 Å (121° apart), 1 Ta at 2.25 Å and 2 La at 2.67 and 3.01 Å", "N2": "2 Ta at 2.22 Å and 3 La (1 at 2.41 and 2 at 2.59 Å)", "N3": "1 Ti at 2.12 Å, 2 Ta at 2.13 Å and 3 La (1 at 2.62 and 2 at 3.08 Å)", "N4": "1 Ta at 1.96 Å, 1 Ti at 2.43 Å and 4 La (2 at 2.66 and 2 at 2.75 Å)", "N5": "1 Ti at 1.87 Å and 4 La (2 at 2.51 and 2 at 2.52 Å)"}, "lowest_mixture_of_other_formulas": [{"formula": "La3Ta2N6", "space_group": "I4/mmm", "share_of_atoms": 0.611, "formation_energy_eV_per_atom": -1.643, "structure_is_from": "the Materials Project"}, {"formula": "La3Ti2N6", "space_group": "I4/mmm", "share_of_atoms": 0.204, "formation_energy_eV_per_atom": -1.632, "structure_is_from": "Alexandria"}, {"formula": "Ti8N9", "space_group": "P-1", "share_of_atoms": 0.157, "formation_energy_eV_per_atom": -1.872, "structure_is_from": "our own calculations"}, {"formula": "N2", "space_group": "Pa-3", "share_of_atoms": 0.028, "formation_energy_eV_per_atom": -0.016, "structure_is_from": "the Materials Project"}], "energy_above_that_mixture_meV_per_atom": 47}, "structure": {"cell": {"a": 3.357, "b": 13.645, "c": 10.83}, "sites": [["La", "4a", 0, 0.1041, 0], ["La", "4a", 0, 0.1402, 0.3864], ["Ti", "4a", 0, 0.4631, 0.2281], ["Ta", "4a", 0, 0.2187, 0.6703], ["N", "4a", 0, 0.0551, 0.6431], ["N", "4a", 0, 0.2783, 0.0364], ["N", "4a", 0, 0.3141, 0.2847], ["N", "4a", 0, 0.362, 0.6852], ["N", "4a", 0, 0.496, 0.8928]], "relaxed_in": "r²SCAN", "before_relaxation": {"source": "a calculated one from the Alexandria database", "space_group": "Cmc2_1", "cell": {"a": 3.37, "b": 13.555, "c": 10.869}, "sites": [["La", "4a", 0, 0.1054, 0], ["La", "4a", 0, 0.1411, 0.3972], ["Ti", "4a", 0, 0.4744, 0.2269], ["Ta", "4a", 0, 0.2184, 0.6801], ["N", "4a", 0, 0.0564, 0.6454], ["N", "4a", 0, 0.2781, 0.0421], ["N", "4a", 0, 0.3105, 0.2917], ["N", "4a", 0, 0.3676, 0.6894], ["N", "4a", 0, 0.4967, 0.8968]]}}, "notes_on_the_results": {"notes": ["DFT reaches this structure both by itself and after a learned potential has taken the relaxation's first steps. No distortion of lower symmetry was looked for, except any that an order of spins or orbitals brings, so the crystal may be unstable against one.", "With a gap as narrow as this crystal's, r²SCAN can put the wrong valley lowest, as it does in Ge.", "Through its 8 N, La1 shares faces with 3 La, edges with 3 La, 4 Ti and 3 Ta, and corners with 4 La and 3 Ta. Through its 8 N, La2 shares faces with 3 La and 1 Ta, edges with 3 La, 2 Ti and 2 Ta, and corners with 4 La, 3 Ti and 2 Ta. Through its 5 N, Ti shares edges with 6 La and 2 Ta, and corners with 3 La, 2 Ti (Ti–N–Ti 121°) and 1 Ta. Through its 6 N, Ta shares a face with 1 La, edges with 5 La, 2 Ti and 2 Ta, and corners with 5 La and 1 Ti.", "The formation energy is relative to double hcp La, ω-Ti (lower in r²SCAN than its usual form), bcc Ta and N₂ molecules.", "No lower state came from starting with parallel or opposed spins.", "The band gap is indirect, from Γ to the zone-boundary point k = (0, 1, 0). The least direct gap lies at Γ. Here k is in the reciprocal axes of the conventional cell.", "At its size, the gap in r²SCAN is typically 20 to 40% too narrow, by our tests, and can be under half the real one."]}, "run_times": {"relaxation_and_ground_state": ["The learned potential PET-MAD, first guess at the structure, which DFT may not use (18 atoms): 19 s on 4 vCPUs (AMD EPYC).", "r²SCAN single point, 7 runs (18 atoms): from 18 s (81 k-points) to 63 s (192 k-points) on 4 vCPUs (AMD EPYC), summing to 5.3 min.", "r²SCAN single point (18 atoms, 81 k-points, spin-polarised, light settings): 14 s on 16 vCPUs (AMD EPYC).", "r²SCAN relaxation, 2 runs (18 atoms): 19 s (81 k-points, 7 steps) and 33 s (96 k-points, 12 steps) on 16 vCPUs (AMD EPYC).", "r²SCAN single point with band energies (18 atoms, 120 k-points, bands at 123 k-points): 25 s on 16 vCPUs (AMD EPYC).", "r²SCAN single point with band energies (18 atoms, 120 k-points, bands at 15 k-points): 38 s on 4 vCPUs (AMD EPYC).", "r²SCAN+SOC single point with band energies (18 atoms, 81 k-points, bands at 10 k-points): 34 s on 16 vCPUs (AMD EPYC).", "Together these used 58 vCPU-minutes."]}}